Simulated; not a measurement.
{"formula": "Na2ZnH4", "space_group": "Pnma", "property": "orbital make-up of the electronic states", "method": {"name": "r²SCAN, with Löwdin's projections of the states", "program": "our DFT code", "known_error": "In our tests on 61 crystals, our DFT code and VASP agreed within 0.05 eV on a centre and 1 point on a share nine times in ten, but another choice of orbitals often changes a share by 10 to 60% of itself, and typically moves a centre by 0.1 eV, or by 0.3 for an early metal's d and 0.7 for a metal's p."}, "notes": ["Our DFT code projects the states on free atoms' orbitals, made orthogonal by Löwdin's method, and our own script averages over energy, so counts and shares are approximate.", "A shell's centre is the mean energy of the middle 80% of its filled states, over all its element's atoms, and its marks are the means around their 10% and 90% points. Its count includes its share of the bonds, so a formally empty shell has one too.", "In our tests against measurement (in arXiv:1505.05245 and arXiv:2007.11150), r²SCAN put the d states of Zn and Cd 1.6 to 3.2 eV too high.", "Energies are from the valence-band top, and states are counted down to −12 eV, or −17 for Zn 3d. A shell may have gaps between its marks, so its centre is a mean and needn't be a level. Weight in a distant band can pull a mark far out, and the centre too.", "The shares of the highest filled and the lowest empty state are means over any states that are degenerate with them. Those within 0.3 eV can differ, since a flatter band nearby can outweigh that state.", "The remaining notes are on the crystal's structure and ground state.", "The gap in r²SCAN is typically 20 to 30% too narrow, by our tests."], "caution": "Some of these results are doubtful; see the notes after them.", "structure": {"cell": {"a": 6.806, "b": 5.421, "c": 9.364}, "sites": [["Na", "4c", -0.0157, 0.25, 0.1925], ["Na", "4c", 0.3314, 0.25, 0.9247], ["Zn", "4c", 0.2833, 0.25, 0.6003], ["H", "4c", 0.01, 0.25, 0.9485], ["H", "4c", 0.142, 0.25, 0.458], ["H", "8d", 0.2378, 0.0062, 0.6966]], "relaxed_in": "r²SCAN", "starting_structure": "a guess, made by putting other elements into another crystal's structure, and relaxing or resizing it with learned potentials"}, "values": {"filled_shells": {"Zn 3d": {"electrons_per_atom": 10.0, "centre_eV": -5.32, "lower_mark_eV": -5.6, "upper_mark_eV": -4.4}, "H 1s": {"electrons_per_atom": 1.6, "centre_eV": -1.88, "lower_mark_eV": -5.4, "upper_mark_eV": -0.3}}, "shares_within_0.3_eV_of_the_valence_band_top_percent": {"H 1s": 86, "Zn 3d": 8, "the rest": 6}, "shares_within_0.3_eV_of_the_conduction_band_bottom_percent": {"H 1s": 5, "Zn 3d": 1, "the rest": 95}, "shares_of_the_highest_filled_state_percent": {"H 1s": 88, "Zn 3d": 7, "the rest": 5}, "shares_of_the_lowest_empty_state_percent": {"H 1s": 2, "the rest": 97}}, "ground_state": {"method": "r²SCAN", "program": "our DFT code", "energy_above_hull_meV_per_atom": 0, "magnetic_order": "none"}, "notes_on_the_results": {"notes": ["The rest of the states lies in shells that aren't named, such as most elements' outer s, or in no orbital, as between the atoms. At the conduction-band bottom it is so large that the named shells are a poor description. Most metals' empty p shells aren't projected on, so their neighbours' counts and shares take in part of that weight."]}, "run_times": {"this_property": ["Our DFT code, r²SCAN single point with density of states (28 atoms, 60 k-points, 480-point k-mesh for the density of states): 37 s on 16 vCPUs (Intel Xeon)."]}}